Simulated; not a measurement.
{"formula": "Na2MgSi", "space_group": "P6_3/mmc", "property": "spin–orbit splittings at the band edges", "method": {"name": "r²SCAN with spin–orbit coupling", "program": "dft", "known_error": "In our tests on 11 semiconductors with no atom heavier than tellurium, r²SCAN's split-off energies were typically 5% under the measured ones (in Carrier and Wei, arXiv:cond-mat/0403409), while its gaps are usually too narrow, and its spin splittings have had only one test against measurement (Sakano et al., arXiv:1205.3005)."}, "notes": ["The bands, and so the gap, were made self-consistent with spin–orbit coupling, with no atom moved.", "The crystal has an inversion, which with time reversal keeps every level twofold, so no band's spins are split."], "caution": "The crystal's structure or ground state is in some doubt; see the notes after the results.", "values": {"r²SCAN_gap_without_the_coupling_eV": 0.22, "r²SCAN_gap_with_the_coupling_eV": 0.21, "valence_top_at": "Γ", "conduction_bottom_at": "K", "valence_spin_splitting_meV": 0, "valence_spin_splitting_coefficient_α_eV_Å": 0, "conduction_spin_splitting_meV": 0, "conduction_spin_splitting_coefficient_α_eV_Å": 0}, "structure": {"cell": {"a": 4.749, "c": 9.634}, "sites": [["Na", "4f", "1/3", "2/3", 0.5791], ["Mg", "2b", 0, 0, 0.25], ["Si", "2c", "1/3", "2/3", 0.25]], "relaxed_in": "r²SCAN", "starting_structure": "a calculated one from the Alexandria database"}, "ground_state": {"method": "r²SCAN", "program": "dft", "energy_above_hull_meV_per_atom": 5, "magnetic_order": "none"}, "notes_on_the_results": {"notes": ["Without the coupling, neither edge is a threefold level that lies clear of the other bands, so no split-off energy is given.", "The remaining notes are on the crystal's structure and ground state.", "Learned potentials relaxed some other structures of this formula and put them higher, and DFT didn't calculate them, so one may still be lower.", "In r²SCAN, a gap as narrow as this crystal's is often half the real one, or less."]}, "run_times": {"this_property": ["r²SCAN+SOC single point with band energies (8 atoms, 108 k-points, with a search for the band edges over many further k-points): 5 s on 16 vCPUs (AMD EPYC)."]}}